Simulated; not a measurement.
{"formula": "GaSnAsO6", "space_group": "P-31c", "property": "band gap", "method": {"name": "HSE06, without phonons or spin–orbit coupling, but for the values that name the coupling", "program": "dft", "known_error": "In our tests on 31 oxides and halides of Zn, Cd, Ga, In, Ge, Sn or Sb, HSE06's gap was nearly always narrower than the measured one, by 0.55 eV on average."}, "notes": ["The change that spin–orbit coupling makes to the gap is from HSE06 made self-consistent with it."], "structure": {"cell": {"a": 4.902, "c": 8.804}, "sites": [["Ga", "2c", "1/3", "2/3", 0.25], ["Sn", "2b", 0, 0, 0], ["As", "2d", "2/3", "1/3", 0.25], ["O", "12i", 0.0189, 0.3615, 0.6336]], "relaxed_in": "r²SCAN", "starting_structure": "a calculated one from the Alexandria database"}, "values": {"band_gap_eV": 3.13, "gap_type": "indirect", "valence_top_at": "M", "conduction_bottom_at": "Γ", "least_direct_gap_eV": 3.17, "least_direct_gap_at": "Γ", "band_gap_with_spin_orbit_eV": 3.13, "least_direct_gap_with_spin_orbit_eV": 3.17}, "ground_state": {"method": "r²SCAN", "program": "dft", "energy_above_hull_meV_per_atom": 31, "band_gap_eV": 1.98, "band_gap_with_spin_orbit_eV": 1.99, "magnetic_order": "none"}, "run_times": {"this_property": ["HSE06 single point with band energies (18 atoms, 75 k-points, bands at 3 k-points): 43 s on 16 vCPUs (AMD EPYC).", "HSE06 single point (18 atoms, 32 k-points): 12 s on 16 vCPUs (AMD EPYC).", "HSE06+SOC single point (18 atoms, 32 k-points): 82 s on 16 vCPUs (AMD EPYC).", "Together these used 37 vCPU-minutes."]}}